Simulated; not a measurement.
{"formula": "Mg2TeSe", "space_group": "R3m", "property": "Pockels effect", "method": {"name": "r²SCAN perturbation theory for χ⁽²⁾, the Raman tensors and the Born charges, and r²SCAN+rVV10 finite displacements for the vibrations at Γ, in a clamped cell at 0 K and at low optical frequency", "program": "The DFT code for χ⁽²⁾, the Raman tensors and the refractive indices for the vibrations, the Born charges and the clamped permittivity for the crystal's structure, with our own scripts for combining those by Veithen, Gonze and Ghosez's formula", "known_error": "In our tests on ten bulk crystals with gaps over 1.5 eV in r²SCAN, a main entry was typically 16% from the measured one and 0.6 to 1.3 times it, but three or four times off against films of AlN and GaN, and other entries were rougher."}, "notes": ["r is in Voigt's notation, with x along a and z along c. Symmetry gives the entries that aren't listed, and all change sign in the inverted crystal.", "Each largest value is over all polarisations of the light and directions of the field. The field's sense, which isn't given, is the one that makes r positive, and its parts' signs follow that.", "A field E changes the refractive index n by −n³rE/2.", "The values leave out spin–orbit coupling.", "The remaining notes are on the crystal's structure and ground state.", "The gap in r²SCAN+rVV10 is typically 20 to 30% too narrow, by our tests.", "With spin–orbit coupling a gap in r²SCAN+rVV10 is usually too narrow, so it needn't be nearer the real one than the gap without."], "caution": "The crystal's structure or ground state is in some doubt; see the notes after the results.", "structure": {"cell": {"a": 4.368, "c": 21.47}, "sites": [["Mg", "3a", 0, 0, 0], ["Mg", "3a", 0, 0, 0.4874], ["Te", "3a", 0, 0, 0.617], ["Se", "3a", 0, 0, 0.1196]], "relaxed_in": "r²SCAN+rVV10", "starting_structure": "a calculated one from the Materials Project"}, "values": {"largest_r_pm_per_V": 0.85, "largest_n3r_pm_per_V": 8.58, "largest_n3r_over_the_permittivity_along_the_field_pm_per_V": 1.21, "of_the_largest_r": {"light_polarised": "at θ = 73° from z and φ = −30° from x", "field": "at θ = 53° from z and φ = −30° from x", "electrons_part_pm_per_V": 1.3, "ions_part_pm_per_V": -0.46, "clamped_permittivity_along_the_field": 7.08, "vibrations_that_give_most": [{"frequency_cm-1": 259, "part_pm_per_V": -0.26, "kinetic_energy": "85% on Mg and 15% on Te"}, {"frequency_cm-1": 245, "part_pm_per_V": -0.17, "kinetic_energy": "76% on Mg and 24% on Se"}, {"frequency_cm-1": 304, "part_pm_per_V": -0.13, "kinetic_energy": "93% on Mg"}]}, "r_pm_per_V": {"r13": 0.59, "r22": 0.49, "r51": 0.42, "r33": -0.39}, "electrons_parts_pm_per_V": {"r13": 0.71, "r22": 0.92, "r51": 0.71, "r33": -1.38}, "ions_parts_pm_per_V": {"r13": -0.11, "r22": -0.43, "r51": -0.29, "r33": 0.98}, "refractive_indices_for_light_polarised": {"across c": 2.163, "along c": 2.159}}, "ground_state": {"method": "r²SCAN+rVV10", "program": "dft", "energy_above_hull_meV_per_atom": 38, "magnetic_order": "none"}, "notes_on_the_results": {"notes": ["The electrons' response keeps r²SCAN's own gap, which is about 2.4 eV on its k-mesh, though a mesh can miss the band edges. The cell is clamped, as above its acoustic resonances, so the part that a piezoelectric strain adds is left out.", "The product n³r is largest for about the same light and field as r.", "The ratio of n³r to the clamped permittivity along the field is largest for about the same light and field as r.", "The structure was relaxed with older ones. The vibrations and the Born charges have the older ones too.", "The remaining notes are on the crystal's structure and ground state.", "Another structure of this formula, one from Alexandria in space group I-42d, lies 16 meV per atom below the crystal."]}, "run_times": {"this_property": ["r²SCAN+rVV10 finite-difference Γ-point phonons with their ground state (4 atoms, 108 k-points): 34 s on 4 vCPUs (AMD EPYC).", "r²SCAN DFPT permittivity and Born charges with their ground state (4 atoms, 108 k-points, further k-points of its own for the field's response): 17 s on 4 vCPUs (AMD EPYC 9R45).", "r²SCAN DFPT Raman tensors and χ⁽²⁾ with their ground state (4 atoms, 6×6×6 k-mesh, further k-points of its own for the field's response): 1.8 min on 16 vCPUs (Intel Xeon).", "Together these used 32 vCPU-minutes."]}}